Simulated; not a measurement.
{"formula": "Sr3Ag2Al7", "space_group": "R-3m", "property": "plasma frequency and Fermi velocity", "method": {"name": "r²SCAN", "program": "The DFT code and BoltzTraP2 26.3.1", "known_error": "In our tests on 28 metals, its plasma frequencies missed the measured ones by 13% in the median and were mostly too high, most of all in the magnets Fe and FeSn, at 1.7 and 2.6 times the measured."}, "notes": ["BoltzTraP2 interpolated the bands from 663 irreducible k-points. The sums over the Fermi surface are at 300 K, without spin–orbit coupling. The plasma frequency is Drude's, unscreened. All electrons are taken to have one mean free path λ, which isn't calculated. Correlations that make electrons heavier are left out."], "structure": {"cell": {"a": 5.764, "c": 27.346}, "sites": [["Sr", "3a", 0, 0, 0], ["Sr", "6c", 0, 0, 0.1433], ["Ag", "6c", 0, 0, 0.3359], ["Al", "3b", 0, 0, 0.5], ["Al", "18h", 0.164, 0.836, 0.2533]], "relaxed_in": "r²SCAN", "starting_structure": "a calculated one from the Alexandria database"}, "values": {"plasma_frequency_eV": 4.45, "rms_fermi_velocity_1e5_m_per_s": 6.56, "resistivity_times_mean_free_path_1e-16_ohm_m2": 17.2, "lowest_plasma_frequency_eV": 3.56, "highest_plasma_frequency_eV": 4.84, "resistivity_times_mean_free_path_along_best_axis_1e-16_ohm_m2": 15.1, "resistivity_times_mean_free_path_along_worst_axis_1e-16_ohm_m2": 23.7}, "ground_state": {"method": "r²SCAN", "program": "dft", "energy_above_hull_meV_per_atom": 9, "magnetic_order": "none"}, "notes_on_the_results": {"notes": ["The plasma frequency is 4.84 eV in the ab plane and 3.56 along c, with a root mean square of 4.45. On their own k-mesh, these sums have 0.39 states per eV and atom at the Fermi level.", "The resistivity times λ is 15.1 × 10⁻¹⁶ Ω m² in the ab plane and 23.7 along c, with a harmonic mean of 17.2."]}, "run_times": {"this_property": ["r²SCAN single point with band energies (12 atoms, 196 k-points, bands at 35 k-points): 15 s on 4 vCPUs (AMD EPYC).", "r²SCAN single point with band energies, 6 runs (12 atoms, 196 k-points): from 10 s (bands at 98 k-points) to 22 s (bands at 663 k-points) on 16 vCPUs (AMD EPYC), summing to 86 s.", "BoltzTraP2, band interpolation and Boltzmann transport, 4 runs (12 atoms, 5 bands): from 6 s (35 irreducible k-points) to 9 s (663 irreducible k-points) on 4 vCPUs (Intel Xeon), summing to 29 s.", "Together these used 26 vCPU-minutes."]}}